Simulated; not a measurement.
{"film": "amorphous Ga₂O₃", "guest": "Mo", "method": "Plane-wave PAW DFT in our DFT code, at Γ, in fixed periodic cells with one added atom of the guest. Many starts were proposed by a learned potential, and r²SCAN found every structure here, with a cutoff of 330 eV, coarse grids and a held total spin. Energies are single points at those structures, with a free spin and the program's search for lower electronic states, in r²SCAN, r²SCAN+rVV10 and PBEsol at 570 eV, and in HSE06 and DD-PBE0 at 510 eV. (The cutoffs are smooth, and the program's warnings quote their upper ends, 10% higher.) Another method may prefer another site, spin or path than r²SCAN's. DD-PBE0 is PBE0 with 1/ε∞ of exact exchange, here 0.29. A full shell with a wide gap was tested for a magnetic state only in r²SCAN. There is no spin–orbit coupling, and no thermal or zero-point term. A cell's highest filled and lowest empty Kohn–Sham levels are given where they lie at the guest, shifted for its images, which can put them outside the gap.", "cells": "The film is modelled by 6 periodic cells, with no surface, which were chosen from 8 for a low energy and a wide gap. First the learned potential PET-MAD-S 1.6 quenched them from the melt at a median rate of about 50 K/ps, with springs to keep hot anions from pairing. r²SCAN, in an earlier build of our DFT code, then aged each by keeping whichever of over 100 local disturbances lowered it, and r²SCAN+rVV10 relaxed it to zero stress. This record uses 2 of them.", "check_against_measurements": "We found no measured energy of solution or charge level to check these against. Ten ions' bonds in silica, two silicate glasses and As₂Se₃ were a mean of 3.7% from those in X-ray absorption, and mostly too long, which missed our mark of 3%. The measured ions have compensating charges nearby, which these lack, and six are in a glass of another composition.", "known_errors": "Cells scatter by a median 0.14 eV, and in 10 trials another seed's first search moved the stablest energy by a mean of 0.15 eV (each about 6% of a typical one), and at worst by 0.65 eV. In cells four times as large, 9 energies at charge +1 moved by a mean of 0.02 eV (about 1%), 16 at +2 by 0.10 eV (2%), and 10 at higher charges by 0.25 eV (5%), and at worst by 0.53 eV. About a tenth of charged sites have a potential that is centred away from the guest, and can be further off. VASP's r²SCAN, at the same structures, differed from 21 energies of solution by a mean of 0.04 eV (1.5%). A search twice as hard found a site over 0.1 eV lower for 16 of 81 charges, and ended that much higher for 3. Real films have rarer and deeper sites, and other defects, than a few small cells do, and their density may differ.", "film_alone": {"atoms_in_a_cell": {"Ga": 42, "O": 63}, "density_g_per_cm3": 5.33, "r²SCAN_permittivity_at_Γ_as_a_median_of_three_cells": {"static": 11.27, "optical": 3.47}, "gap_at_Γ_eV": {"r²SCAN": 2.6, "r²SCAN+rVV10": 2.55, "PBEsol": 1.95, "HSE06": 3.78, "DD-PBE0": 4.93}}, "definitions": "An energy of solution is that of moving one atom from its own crystal (bcc Mo, relaxed in each semilocal method on a dense mesh), or from the vacuum, to the lowest site found in a cell. Any electrons go to or from the middle of that method's gap. A real contact sets another Fermi level, and each eV higher adds the charge × 1 eV, so a negative energy needn't mean that the metal dissolves. A charge is the whole cell's, and needn't be the guest's oxidation state. Its images are corrected by Kumagai and Oba's scheme. Charges from 0 to +5 were tried. A learned potential relaxed over 100 starts in a cell, in its voids and its bonds, and at each charge r²SCAN relaxed the lowest few and some others. The guest replaces no atom, so a slow reaction with the film could end lower. A charge has values only if r²SCAN leaves no loose electron, hole or spin in the film in at least half of the cells, though the film's own bonds may take up or give a pair of electrons. A level under 0 or over the gap lies in a band. Two of the film's atoms count as bonded up to 0.33 Å over their covalent radii's sum, unless both are Si, Ge, B or P and they share two or more N, O or C neighbours. A bond is listed as broken or made only if their distance also changes by over 0.5 Å, and a metal's contacts with metals, Si or Ge aren't listed.", "references'_moments_μB": {"the_free_atom": 6.0}, "doubts": ["Some of these results are doubtful; see the notes after them."], "notes_on_the_results": {"doubts": ["At charge 0 in cell 2, in r²SCAN, r²SCAN+rVV10, PBEsol, HSE06 and DD-PBE0, an electron lies in the film, away from the guest.", "At charge 0 in cell 2, the program questions the state or energy in HSE06 and DD-PBE0 (gap_may_close).", "At charge 0, the cells' sites rank quite differently in PBEsol and DD-PBE0 than in r²SCAN, so the mean there is probably too high, and its levels unsure.", "At charge +3 in cell 1, the program questions the state or energy in PBEsol (changed_orbitals).", "At charge +3 in cell 2, in r²SCAN, r²SCAN+rVV10, PBEsol, HSE06 and DD-PBE0, an electron lies in the film, away from the guest.", "At charge +3 in cell 2, the program questions the state or energy in HSE06 and DD-PBE0 (gap_may_close).", "At charge +3, the cells' sites rank quite differently in PBEsol, HSE06 and DD-PBE0 than in r²SCAN, so the mean there is probably too high, and its levels unsure.", "At charge +4 in cell 2, in r²SCAN, r²SCAN+rVV10, PBEsol, HSE06 and DD-PBE0, an electron lies in the film, away from the guest.", "At charge +4 in cell 2, the program questions the state or energy in HSE06 and DD-PBE0 (gap_may_close).", "At charge +4, the cells' sites rank quite differently in PBEsol, HSE06 and DD-PBE0 than in r²SCAN, so the mean there is probably too high, and its levels unsure.", "At charge +5 in cell 2, in r²SCAN, r²SCAN+rVV10, PBEsol, HSE06 and DD-PBE0, an electron lies in the film, away from the guest.", "At charge +5 in cell 2, the program questions the state or energy in HSE06 and DD-PBE0 (gap_may_close).", "At charge +5, the cells' sites rank quite differently in PBEsol, HSE06 and DD-PBE0 than in r²SCAN, so the mean there is probably too high, and its levels unsure."]}, "run_times": ["the guest's starting places, by geometry alone, 2 runs: 7 to 8 s each on 4 vCPUs (AMD EPYC).", "relaxations with a learned potential, and not DFT, 24 runs (106 atoms): 6 to 24 s each on one shared H100.", "relaxations at each charge, in r²SCAN at the searches' cutoff, in our DFT code, 2 runs (106 atoms): 1,753 to 1,787 s each on 16 vCPUs (AMD EPYC).", "single points in r²SCAN, then r²SCAN+rVV10, then PBEsol, with the search for lower states, in our DFT code, 12 runs (105 to 106 atoms): 54 to 640 s each on 8 vCPUs (AMD EPYC, AMD EPYC 9755, Intel Xeon).", "single points in HSE06, then DD-PBE0, with the search for lower states, in our DFT code, 2 runs (105 atoms): 13 s each on one H200.", "single points in HSE06, then DD-PBE0, with the search for lower states, in our DFT code, 5 runs (106 atoms): 344 to 1,510 s each on 16 vCPUs (AMD EPYC, Intel Xeon).", "relaxations of the film with the guest taken out, in r²SCAN at the searches' cutoff, in our DFT code, 2 runs (105 atoms): 1,421 to 1,569 s each on 4 vCPUs (AMD EPYC 9755, Intel Xeon).", "single points in r²SCAN, with the search for lower states, in our DFT code, 2 runs (105 atoms): 304 to 525 s each on 8 vCPUs (AMD EPYC 9755, Intel Xeon).", "relaxations at each charge, in r²SCAN at the searches' cutoff, in our DFT code, 2 runs (106 atoms): 1,096 to 2,572 s each on 4 vCPUs (AMD EPYC 9755).", "single points in HSE06, then DD-PBE0, with the search for lower states, in our DFT code, 5 runs (106 atoms): 33 to 53 s each on one H100.", "the free atom in r²SCAN, in our DFT code (1 atoms): 24 s on 8 vCPUs (AMD EPYC).", "the free atom in r²SCAN+rVV10, in our DFT code (1 atoms): 32 s on 8 vCPUs (AMD EPYC).", "the free atom in PBEsol, in our DFT code (1 atoms): 15 s on 8 vCPUs (AMD EPYC).", "the free atom in HSE06, in our DFT code (1 atoms): 23 s on 8 vCPUs (AMD EPYC).", "the free atom in DD-PBE0, in our DFT code (1 atoms): 38 s on 8 vCPUs (AMD EPYC).", "the guest's own crystal, relaxed in r²SCAN, in our DFT code (1 atoms): 11 s on 8 vCPUs (AMD EPYC).", "the guest's own crystal, relaxed in r²SCAN+rVV10, in our DFT code (1 atoms): 14 s on 8 vCPUs (AMD EPYC).", "the guest's own crystal, relaxed in PBEsol, in our DFT code (1 atoms): 8 s on 8 vCPUs (AMD EPYC)."]}